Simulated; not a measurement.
{"formula": "CaRh2GaSn", "space_group": "P4/nmm", "property": "optical response and colour of a metal", "method": {"name": "r²SCAN", "program": "dft", "known_error": "In our tests on 21 metals, its reflectance near 633 nm missed the measured one by 4 percentage points in the median, but by 19 to 28 in copper, TiN and AuAl₂, and in an earlier test by 38 in VN."}, "notes": ["The spectrum is that of independent particles, without local fields or spin–orbit coupling. The free electrons' damping isn't calculated, but taken as 0.1 eV. The transitions between bands are smeared by 0.1 eV, and their lifetimes, which would smooth peaks and dips, are left out.", "A reflectance is a flat surface's at normal incidence, and the colour is that of its mirror reflection in daylight. They and ε are means over polarisations. The film is free-standing and has that mean ε, and the sunlight is AM1.5G. The sphere is far smaller than the wavelength, and a value for a range is a mean over photon energy.", "The lowest plasmon is taken as the first energy at which ε₁ rises through zero with an ε₂ under 2, or under 5 if that zero is sharp. The strongest peak of energy loss can lie far higher. Over 8 eV ε₁ often grazes zero, so the plasmon can be many eV wide, and another zero could have counted. Its energy hasn't been tested against measurement."], "structure": {"origin_choice": 2, "cell": {"a": 4.41, "c": 10.143}, "sites": [["Ca", "2c", 0.25, 0.25, 0.2522], ["Rh", "2a", 0.75, 0.25, 0], ["Rh", "2c", 0.25, 0.25, 0.6066], ["Ga", "2b", 0.75, 0.25, 0.5], ["Sn", "2c", 0.25, 0.25, 0.8618]], "relaxed_in": "r²SCAN", "starting_structure": "a calculated one from the Open Quantum Materials Database"}, "values": {"unscreened_plasma_energy_of_free_electrons_eV": 3.83, "least_unscreened_plasma_energy_over_polarisations_eV": 3.24, "polarisation_of_plasmon_and_onset": "across c", "lowest_plasmon_eV": 13.19, "interband_onset_eV": null, "reflectance_percent": {"450 nm": 52, "550 nm": 57, "633 nm": 58, "650 nm": 58}, "permittivity_at_633_nm": {"ε1": -4.8, "ε2": 17}, "interband_ε2": {"0.5 eV": 75, "0.75 eV": 51, "1 eV": 33, "1.25 eV": 27, "1.5 eV": 23, "2 eV": 17, "3 eV": 9.2, "5 eV": 5.1}, "plasmonic_quality_−ε1/ε2_at_633_nm": 0.29, "colour_CIELAB": {"L*": 80, "a*": 0, "b*": 5, "C*": 5}, "sunlight_absorbed_by_an_opaque_piece_percent": 39, "daylight_through_a_10_nm_film_percent": 30, "width_of_hyperbolic_range_eV": 0.0, "absorption_of_a_small_sphere_in_water_um2_per_um3": {"400 to 700 nm": 22, "700 to 1350 nm": 5.6}, "mean_interband_ε2_from_800_to_2500_nm": 39}, "ground_state": {"method": "r²SCAN", "program": "dft", "energy_above_hull_meV_per_atom": 29, "magnetic_order": "none"}, "notes_on_the_results": {"notes": ["The free electrons' plasma energy is 3.83 eV (4.1 across c and 3.2 along c). The plasmon is given for light polarised across c, where the crystal conducts best. That polarisation's ε₁ first rises through zero at 4.32 eV, but with an ε₂ of 4.2 that is too damped to count as a plasmon. With such a loss a zero counts only if its width is under a fifth of its energy, and this one's width is 1.71 eV. The lowest zero that is sharp, or has little loss, is the plasmon at 13.19 eV.", "Up to 8 eV, the mean ε₂ of the transitions between bands has a local peak of 6.3 at 7.5 eV. For light polarised across c, the ε₂ of the transitions between bands is already over 1 at 0.3 eV, the lowest energy that is looked at, so no onset is given. A clear window, in which it stays under 1 just above the plasmon, is looked for only where the plasmon lies under 5 eV.", "At 633 nm, depending on the polarisation, it reflects 56% across c and 61% along c, a contrast of 5 points.", "The absorption of a small sphere of it in water has no strong, clear peak between 0.5 and 5 eV, but rises to 69 μm² per μm³ by 5 eV. The sphere's plasmon needs ε₁ near −3.5 and a small ε₂.", "From 3.46 eV to 4.31 eV, ε₁ is negative for one polarisation and positive for another, and that is the widest of several such stretches. But to count as hyperbolic it has to be larger in size than ε₂ in both, and no such range is 0.05 eV wide. Within that stretch it comes nearest at 3.64 eV, where ε is −2.7 + 5.5i across c and 0.82 + 6.3i along c."]}, "run_times": {"this_property": ["r²SCAN single point with independent-particle optics (10 atoms, 294 k-points, 147-point k-mesh for the optics, 163 bands, k·p interpolation between the k-points): 88 s on 4 vCPUs (AMD EPYC)."]}}